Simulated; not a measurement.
{"formula": "Hf4NiCu", "space_group": "P4/mmm", "property": "electric field gradients and quadrupole couplings", "method": {"name": "r²SCAN", "program": "our DFT code", "known_error": "In our tests on 74 crystals, none a known magnet or with a U, 83 quadrupole couplings lay typically 10% from the measured ones, but small ones can be far off, and in four salts with nearly degenerate d orbitals Fe's Mössbauer splittings were mostly 1.6 to 3 times too large."}, "notes": ["The gradients are for atoms at rest. Vzz is the tensor's principal value of largest size. A coupling is the size of eQVzz/h, for the isotope's tabulated quadrupole moment Q (Stone, IAEA, INDC(NDS)-0833, 2021). A site's number counts its element's sites in the structure's order.", "Spin–orbit coupling is left out, which can move the gradients at and beside Hf. In our tests it moved some heavy elements' by next to nothing, and Bi's in Bi₂Se₃ by over half.", "The gradient at Ni is less sure than the known error says. In our repeats of gradients over 0.3 × 10²¹ V/m² that passed our other checks, our DFT code's and VASP's sizes differed by over a quarter at 17 of 48 sites of Ni and 12 of 44 of Ir, against 4% of all others.", "The gradients are those of the magnetic state, whose order, uneven filling of the orbitals or slight distortion can give a site a gradient or an asymmetry that the structure's symmetry forbids. Where it makes a site's atoms differ, the largest is given. An NQR line leaves out the hyperfine field of that order, which would split it."], "caution": "Some of these results are doubtful; see the notes after them.", "structure": {"cell": {"a": 3.167, "c": 10.85}, "sites": [["Hf", "2g", 0, 0, 0.3399], ["Hf", "2h", 0.5, 0.5, 0.1485], ["Ni", "1a", 0, 0, 0], ["Cu", "1d", 0.5, 0.5, 0.5]], "relaxed_in": "r²SCAN", "starting_structure": "a calculated one from the Alexandria database"}, "values": {"sites": {"Hf1": {"Vzz_1e21_V_per_m2": 2.98, "asymmetry": 0.0, "isotope": "177Hf", "quadrupole_coupling_size_MHz": 243, "highest_NQR_line_MHz": 52.1}, "Hf2": {"Vzz_1e21_V_per_m2": 3.71, "asymmetry": 0.0, "isotope": "177Hf", "quadrupole_coupling_size_MHz": 302, "highest_NQR_line_MHz": 64.7}, "Ni": {"Vzz_1e21_V_per_m2": -1.84, "asymmetry": 0.0, "isotope": "61Ni", "quadrupole_coupling_size_MHz": 7.19, "highest_NQR_line_MHz": 3.6}, "Cu": {"Vzz_1e21_V_per_m2": -4.14, "asymmetry": 0.0, "Vzz_axis": "along c", "isotope": "63Cu", "quadrupole_coupling_size_MHz": 22.0, "highest_NQR_line_MHz": 11.0}}}, "ground_state": {"method": "r²SCAN", "program": "our DFT code", "energy_above_hull_meV_per_atom": 26, "magnetic_order": "antiferromagnetic", "kind_of_order_is_decided_in_this_method": false}, "notes_on_the_results": {"notes": ["By Löwdin's projections, Cu's d orbitals hold 9.66 electrons, and dxy + dx²−y² − (dxz + dyz)/2 − dz² is −0.02, with z along the axis of Vzz. These counts move charge from anions to cations, so they compare only between sites with like neighbours, and to about 0.03 electron. A positive imbalance makes Vzz more positive, but uneven p orbitals, which aren't counted, often outweigh it.", "At Hf1, Hf2 and Ni, a coarser mesh of k-points may change the gradient by up to a quarter, or by 0.04 × 10²¹ V/m² where it is small.", "The remaining notes are on the crystal's structure and ground state.", "The magnetic order is undecided, since the lowest states are too close to rank with confidence. Only some starts reach its moments, and DFT often gives such a metal moments that the real one lacks, so this one's may not be real."]}, "run_times": {"this_property": ["Our DFT code, r²SCAN single point with electric field gradients, 2 runs (12 atoms, spin-polarised): 35 s (384 k-points) and 36 s (784 k-points) on 16 vCPUs.", "Our DFT code, r²SCAN single point (12 atoms, 384 k-points, spin-polarised): 52 s on 16 vCPUs (Intel Xeon).", "Together these used 33 vCPU-minutes."]}}